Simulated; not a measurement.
{"formula": "C14H16O2Pd", "space_group": "C222_1", "property": "orbital make-up of the electronic states", "method": {"name": "r²SCAN+rVV10, with Löwdin's projections of the states", "program": "our DFT code", "known_error": "In our tests on 61 crystals, our DFT code and VASP agreed within 0.05 eV on a centre and 1 point on a share nine times in ten, but another choice of orbitals often changes a share by 10 to 60% of itself, and typically moves a centre by 0.1 eV, or by 0.3 for an early metal's d and 0.7 for a metal's p."}, "notes": ["Our DFT code projects the states on free atoms' orbitals, made orthogonal by Löwdin's method, and our own script averages over energy, so counts and shares are approximate.", "A shell's centre is the mean energy of the middle 80% of its filled states, over all its element's atoms, and its marks are the means around their 10% and 90% points. Its count includes its share of the bonds, so a formally empty shell has one too.", "What a shell has below the lowest energy that is counted, as in the 2s bands of N, O and F, is left out, so its count can be short.", "Energies are from the valence-band top, and states are counted down to −12 eV. A shell may have gaps between its marks, so its centre is a mean and needn't be a level. Weight in a distant band can pull a mark far out, and the centre too.", "The shares of the highest filled and the lowest empty state are means over any states that are degenerate with them. Those within 0.3 eV can differ, since a flatter band nearby can outweigh that state.", "The rest of the states lies in shells that aren't named, such as most elements' outer s, or in no orbital, as between the atoms. Most metals' empty p shells aren't projected on, so their neighbours' counts and shares take in part of that weight.", "The remaining notes are on the crystal's structure and ground state.", "In a crystal of molecules, the gap in r²SCAN+rVV10 was typically 35 to 45% narrower than by G₀W₀ in our tests."], "structure": {"cell": {"a": 6.789, "b": 15.798, "c": 10.611}, "sites": [["Pd", "4b", 0, 0.1744, 0.25], ["H", "8c", 0.1104, 0.0525, 0.8108], ["H", "8c", 0.1109, 0.4337, 0.8279], ["H", "8c", 0.1583, 0.1235, 0.4654], ["H", "8c", 0.1614, 0.4866, 0.3578], ["H", "8c", 0.1807, 0.215, 0.6339], ["H", "8c", 0.1847, 0.2149, 0.8704], ["H", "8c", 0.1954, 0.1098, 0.0541], ["H", "8c", 0.2153, 0.472, 0.1163], ["C", "8c", 0.002, 0.3025, 0.1117], ["C", "8c", 0.1002, 0.0826, 0.3919], ["C", "8c", 0.1025, 0.074, 0.1184], ["C", "8c", 0.1808, 0.2927, 0.3162], ["C", "8c", 0.1829, 0.2927, 0.186], ["C", "8c", 0.2028, 0.0039, 0.1912], ["C", "8c", 0.2464, 0.471, 0.8275], ["O", "8c", 0.0034, 0.313, 0.9954]], "relaxed_in": "r²SCAN+rVV10", "starting_structure": "a measured one from the Crystallography Open Database"}, "values": {"filled_shells": {"Pd 4d": {"electrons_per_atom": 8.8, "centre_eV": -2.11, "lower_mark_eV": -4.6, "upper_mark_eV": -0.6}, "H 1s": {"electrons_per_atom": 0.7, "centre_eV": -5.44, "lower_mark_eV": -9.3, "upper_mark_eV": -2.5}, "C 2p": {"electrons_per_atom": 2.8, "centre_eV": -5.02, "lower_mark_eV": -8.8, "upper_mark_eV": -1.5}, "O 2p": {"electrons_per_atom": 4.7, "centre_eV": -2.84, "lower_mark_eV": -6.4, "upper_mark_eV": -0.3}}, "shares_within_0.3_eV_of_the_valence_band_top_percent": {"C 2p": 46, "O 2p": 34, "Pd 4d": 14, "H 1s": 2, "the rest": 4}, "shares_within_0.3_eV_of_the_conduction_band_bottom_percent": {"C 2p": 53, "Pd 4d": 25, "O 2p": 17, "H 1s": 1, "the rest": 3}, "shares_of_the_highest_filled_state_percent": {"C 2p": 52, "O 2p": 29, "Pd 4d": 14, "H 1s": 1, "the rest": 3}, "shares_of_the_lowest_empty_state_percent": {"C 2p": 52, "Pd 4d": 24, "O 2p": 19, "H 1s": 1, "the rest": 3}}, "ground_state": {"method": "r²SCAN+rVV10", "program": "our DFT code", "energy_above_hull_meV_per_atom": 212, "magnetic_order": "none"}, "notes_on_the_results": {"notes": ["The remaining notes are on the crystal's structure and ground state.", "Its volume ends 5% smaller than in the measured structure from which it began. The calculation leaves out thermal and zero-point expansion.", "The crystal's relaxation began in space group P2_1 with 66 atoms in the primitive cell, and ended within 0.03 Å of the higher symmetry of space group C222_1."]}, "run_times": {"this_property": ["Our DFT code, r²SCAN+rVV10 single point with density of states (66 atoms, 48 k-points, 378-point k-mesh for the density of states): 4.7 min on 16 vCPUs (Intel Xeon)."]}}